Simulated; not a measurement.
{"formula": "Mn2CoRh9", "space_group": "P4/mmm", "property": "magnetocrystalline anisotropy and orbital moments", "method": {"name": "r²SCAN with spin–orbit coupling, in the projected form, by second variation, summed by tetrahedra", "program": "dft", "known_error": "On 20 ferromagnetic metals in our tests, given their measured structures and orders, it had the measured easy direction for 16 and the anisotropy constant within a factor of two for 10, but another order can reverse its sign. r²SCAN has no unique form for spins that can tilt. On 60 random magnets with small cells, in the DFT code but with smearing, older PAW data and coarser k-meshes, the spin–orbit part in its multicollinear form, which we trust less, differed from the projected form's by a median of 21%, and had the other sign for 6. In the projected form, second variation came within 10% of self-consistent runs for 56 of the 58 of those that had both."}, "notes": ["In the calculated order, spins are opposed in all of the Co–Mn pairs at 3.77 Å and in none of the Co–Co pairs at 3.78 Å. The real crystal's pattern can be another.", "The anisotropy is for 0 K, and includes the dipolar energy. We haven't tested the orbital moments against measurements.", "An element's sites are numbered as they come in the structure.", "The remaining notes are on the crystal's structure and ground state.", "r²SCAN puts the magnetic metals Cr, Fe and Co too low in energy beside many of their compounds, so one that has been made can seem unstable, most of all where that element is among its competing phases.", "r²SCAN can give a metal moments that are too large, or that the real one lacks, and can choose the wrong order."], "structure": {"cell": {"a": 3.781, "c": 11.368}, "sites": [["Mn", "2g", 0, 0, 0.3314], ["Co", "1a", 0, 0, 0], ["Rh", "1c", 0.5, 0.5, 0], ["Rh", "2e", 0, 0.5, 0.5], ["Rh", "2h", 0.5, 0.5, 0.3323], ["Rh", "4i", 0, 0.5, 0.1623]], "relaxed_in": "r²SCAN", "starting_structure": "a calculated one from the Alexandria database"}, "values": {"anisotropy_constant_MJ_per_m3": -0.78, "anisotropy_energy_meV_per_magnetic_atom": -0.27, "easy_plane_at_right_angles_to": "c", "direction_is_clear_of_the_k_point_error": true, "orbital_moments_μB": {"spins along c": {"Mn": 0.022, "Co": 0.089, "Rh1": 0.019, "Rh3": -0.024, "Rh4": 0.036}, "spins along a": {"Mn": 0.025, "Co": 0.086, "Rh1": 0.025, "Rh3": -0.017, "Rh4": 0.039}}}, "ground_state": {"method": "r²SCAN", "program": "dft", "energy_above_hull_meV_per_atom": 20, "magnetic_order": "antiferromagnetic"}, "notes_on_the_results": {"notes": ["Spin–orbit coupling is added to the collinear state by second variation. In r²SCAN the spin moments within atomic spheres are Mn ±3.72, Co ±2.24, Rh1 ±0.42, Rh4 ±0.36 μB. The magnetic atoms are taken to be those of Mn and Co.", "The spins lie in the plane at right angles to c. Along c they cost 0.265 meV per magnetic atom more, so K = −0.78 MJ/m³, to within about 0.10 from the k-points and how they are summed.", "In meV per magnetic atom, the energy along a less that along c is made of −0.198 from spin–orbit coupling in second variation with smearing, +0.018 from removing the smearing and −0.085 from the dipolar fields between the atoms (without a sample's shape). Half the change in each element's spin–orbit energy is Mn −0.001, Co +0.093, Rh −0.277. That splits what two elements cause together equally between them, and would add up to the first part if second order were exact.", "Orbital moments are means over a site's atoms, projected on orthogonalised (Löwdin) atomic orbitals, in second variation, and positive where parallel to the atom's spin.", "The dipolar part is summed over the spin density of the run without spin–orbit coupling. It leaves out each atom's field on itself, taking an atom to be all the points that lie nearest to it.", "In its projected form, r²SCAN sees the spin density only along the direction that is being tested, so a tilt of the spins away from that direction has no exchange field.", "The finest k-mesh has 1,296 points. The directions' energies are summed on it by tetrahedra, which have no smearing but converge more slowly with the k-mesh. The density, the spin and orbital moments and the elements' shares have a Gaussian smearing of 0.1 eV. The PAW data and the cutoff, of 561 eV, are the defaults of the DFT code."]}, "run_times": {"this_property": ["r²SCAN single point (24 atoms, 162 k-points, spin-polarised): 82 s on 8 vCPUs (Intel Xeon).", "NumPy and SciPy, dipolar sum over the spin density: 17 s on 8 vCPUs (Intel Xeon).", "r²SCAN single point with force-theorem magnetic anisotropy, continued from the converged state, 2 runs (24 atoms, 162 k-points, spin-polarised): 3.4 min and 10 min (1,296-point k-mesh for the non-self-consistent bands) on 8 vCPUs (Intel Xeon).", "Together these used 2.0 vCPU-hours."]}}